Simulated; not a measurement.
{"formula": "Pu3Au4Zn2", "space_group": "C2/m", "property": "relaxed structure and formation energy", "method": {"name": "r²SCAN", "program": "dft", "known_error": "On compounds of Pa to Cm in our tests, with or without rVV10, it missed over 50 measured formation enthalpies by 0.07 to 0.08 eV per atom and 147 volumes by 2.2% on average."}, "notes": ["A learned potential took the relaxation's first steps, and DFT finished it. No distortion of lower symmetry was looked for, except any that an order of spins or orbitals brings, so the crystal may be unstable against one.", "The values with spin–orbit coupling rest on a further run, with no atom moved and the spins started along c. All the others leave it out. With Pa to Cm we haven't tested the coupling's effect on the formation energy against measurement, and it can differ much between functionals and between programs.", "The hull is built from a list of measured and predicted phases of these elements, in the same method. Most of those were relaxed by a learned potential and then loosely by DFT, which in a few left the potential's cell as it was.", "In our tests the cohesive energies of 22 transition metals missed by 0.4 eV per atom on average, and a compound carries its elements' errors in proportion.", "In our tests the cohesive energies of Th to Cm missed by up to 1 eV per atom.", "The density takes Pu's mass number as 244.", "The states at the Fermi level are averaged over about 0.1 eV.", "A label such as Pu1 counts that element's sites, in the structure's order.", "A partly filled 5f shell has several states in r²SCAN, and a calculation can end in one that is up to 0.1 eV per atom above the lowest, with another gap and another ranking of the magnetic orders. In our tests, r²SCAN's volumes for metals with moments on plutonium ran from 6% too small to 10% too large.", "The moments on plutonium are the spins alone, without the orbital moment, which opposes the spin and is usually as large or larger. The real moments on plutonium, and their order, may be quite different, and in many such metals they vanish. With five 5f electrons plutonium's real moment is about 1 μB at most, and with six it is zero, so a larger spin here doesn't mean a larger real moment.", "Plutonium has no stable isotope, so this crystal is radioactive.", "DFT can miss strong correlation in the 5f bands of plutonium, so the real states at the Fermi level may be quite different.", "r²SCAN can give a metal moments that are too large, or that the real one lacks, and can choose the wrong order."], "caution": "Some of these results are doubtful; see the notes after them.", "values": {"formation_energy_eV_per_atom": -0.614, "energy_above_hull_meV_per_atom": 0, "cohesive_energy_eV_per_atom": 3.54, "band_gap_eV": 0.0, "states_at_fermi_level_per_eV_per_atom": 0.67, "unenhanced_sommerfeld_coefficient_mJ_per_K2_per_mol_of_atoms": 1.58, "density_g_per_cm3": 14.17, "volume_Å3_per_atom": 21.49, "magnetic_order": "antiferromagnetic", "kind_of_order_is_decided_in_this_method": true, "net_moment_μB_per_formula_unit": 0.0, "formation_energy_with_spin_orbit_eV_per_atom": -0.61, "band_gap_with_spin_orbit_eV": 0.0, "states_at_fermi_level_with_spin_orbit_per_eV_per_atom": 0.71, "dimensions_of_bonding": 3, "is_polar": false, "nearest_neighbours_Å": {"Au–Zn": 2.6, "Pu–Au": 3.08}, "neighbours": {"Pu1": "8 Au (4 at 3.12, 2 at 3.22 and 2 at 3.36 Å), 4 Zn at 3.38 Å and 2 Pu at 3.51 Å", "Pu2": "8 Au at 3.08 to 3.27 Å, 4 Zn (2 at 3.16, 1 at 3.17 and 1 at 3.19 Å) and 2 Pu at 3.33 and 3.51 Å", "Au1": "3 Zn (2 at 2.63 and 1 at 2.92 Å), 1 Au at 2.91 Å and 6 Pu at 3.19 to 3.27 Å", "Au2": "1 Zn at 2.60 Å, 2 Au at 2.84 Å and 6 Pu at 3.08 to 3.36 Å", "Zn": "4 Au (1 at 2.60, 2 at 2.63 and 1 at 2.92 Å) and 6 Pu at 3.16 to 3.38 Å"}, "shortest_distances_of_other_pairs_Å": {"Zn–Zn": 3.82}, "lowest_mixture_of_other_formulas": [{"formula": "PuAuZn", "space_group": "P6_3/mmc", "share_of_atoms": 0.667, "formation_energy_eV_per_atom": -0.553, "structure_is_by_analogy": true}, {"formula": "PuAu2", "space_group": "P6/mmm", "share_of_atoms": 0.333, "formation_energy_eV_per_atom": -0.664, "structure_is_by_analogy": true}], "energy_above_that_mixture_meV_per_atom": -24}, "structure": {"cell": {"a": 10.703, "b": 4.614, "c": 8.792, "beta": 117}, "sites": [["Pu", "2a", 0, 0, 0], ["Pu", "4i", 0.3485, 0, 0.322], ["Au", "4i", 0.0767, 0, 0.3994], ["Au", "4i", 0.2849, 0, 0.933], ["Zn", "4i", 0.3572, 0, 0.6872]], "relaxed_in": "r²SCAN", "before_relaxation": {"source": "a calculated one from the Open Quantum Materials Database", "left_out_as_compressed": true, "compared_with": "the relaxed cell, which is over 3% larger"}}, "notes_on_the_results": {"notes": ["The formation energy is relative to distorted δ-Pu (not its usual form, antiferromagnetic in r²SCAN, unlike the real metal), fcc Au and hcp Zn.", "Another structure of this formula, one from OQMD in space group C2/m too, with much the same sites, lies 6 meV per atom above the crystal.", "In its magnetic order, a distortion strains the crystal by up to 0.3% and shifts atoms by up to 0.02 Å, which is averaged out in the structure that is given."]}, "run_times": {"relaxation_and_ground_state": ["The learned potential PET-OMat, first guess at the structure, which DFT may not use (9 atoms): 11 s on 4 vCPUs (AMD EPYC).", "r²SCAN single point (9 atoms, 60 k-points, spin-polarised): 33 s on 4 vCPUs (AMD EPYC).", "r²SCAN single point, 17 runs (spin-polarised): from 28 s (9 atoms, 192 k-points, light settings) to 17 min (18 atoms, 288 k-points) on 16 vCPUs, summing to 74 min.", "r²SCAN single point, 2 runs (18 atoms, 96 k-points, spin-polarised, light settings): 5.1 to 8.2 min each on 32 vCPUs (AMD EPYC).", "r²SCAN relaxation, 3 runs (spin-polarised): from 10 min (9 atoms, 192 k-points, 6 steps) to 73 min (18 atoms, 112 k-points, 7 steps) on 16 vCPUs (Intel Xeon), summing to 1.8 h.", "r²SCAN relaxation (18 atoms, 112 k-points, spin-polarised, 6 steps): 25 min on 32 vCPUs (AMD EPYC).", "r²SCAN single point, with its SCF unconverged, 2 runs (18 atoms, 96 k-points, spin-polarised, light settings): 3.8 to 6.4 min each on 16 vCPUs.", "r²SCAN relaxation, with its SCF unconverged (18 atoms, 112 k-points, spin-polarised): 6.0 min on 16 vCPUs (Intel Xeon).", "r²SCAN single point with band energies (18 atoms, 288 k-points, bands at 334 k-points, spin-polarised): 20 min on 16 vCPUs (Intel Xeon).", "r²SCAN single point with density of states (18 atoms, 60 k-points, 480-point k-mesh for the density of states, spin-polarised): 9.7 min on 16 vCPUs (Intel Xeon).", "r²SCAN+SOC single point with density of states (18 atoms, 60 k-points, 480-point k-mesh for the density of states): 53 min on 16 vCPUs (Intel Xeon).", "Together these used 95 vCPU-hours."]}}